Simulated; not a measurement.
{"formula": "Sr9Cu2Zn4O14", "space_group": "C2/m", "property": "infrared spectrum", "method": {"name": "r²SCAN, from the harmonic vibrations at Γ and the Born charges", "program": "dft", "known_error": "In our tests of r²SCAN on 200 measured infrared and Raman lines of 41 crystals, half of the frequencies were within 1.6% and nine in ten within 7%, soft ones worst, but no intensity was compared with a measurement."}, "notes": ["By symmetry, the optical modes are 28Ag + 14Bg, seen in Raman spectra alone; and 14Au + 28Bu, seen in infrared spectra alone.", "Only a few kinds of bond are examined in naming a mode's motion, so it may also stretch others.", "The lines are at their harmonic, transverse frequencies. Stability away from Γ wasn't calculated. Intensities are areas, averaged over directions and for a mole of the formula as it's written. A relative one has the largest as 100, and is null where symmetry forbids the line. Brackets give the direction of the field that is absorbed. Only the main shares of the kinetic energy are given.", "The remaining notes are on the crystal's structure and ground state.", "r²SCAN binds monovalent Cu in oxides too weakly against divalent Cu and the metal, by about 0.1 eV for each Cu atom in our test against measurement. So it makes Cu₂O unstable against CuO and Cu, though the real one is stable.", "r²SCAN puts Cu's and Ag's filled d levels too high, so such a compound's gap is typically 0.8 to 1.5 eV too narrow, and can close."], "caution": "Some of these results are doubtful; see the notes after them.", "values": {"infrared_active_lines": 42, "strongest_line_cm-1": 260, "its_intensity_km_per_mol": 2485, "total_intensity_km_per_mol": 15150, "highest_polar_longitudinal_frequency_cm-1": 676, "lines": [{"frequency_cm-1": 67, "symmetry": "Bu (⊥ b)", "relative_intensity": 0, "raman_active": false, "kinetic_energy": "Sr 85%"}, {"frequency_cm-1": 69, "symmetry": "Ag", "relative_intensity": null, "raman_active": true, "kinetic_energy": "Sr 52%, Zn 23%, O 20%"}, {"frequency_cm-1": 69, "symmetry": "Bg", "relative_intensity": null, "raman_active": true, "kinetic_energy": "Sr 58%, Zn 26%, O 16%"}, {"frequency_cm-1": 72, "symmetry": "Au (∥ b)", "relative_intensity": 0, "raman_active": false, "kinetic_energy": "Sr 85%"}, {"frequency_cm-1": 80, "symmetry": "Bu (⊥ b)", "relative_intensity": 3, "raman_active": false, "kinetic_energy": "Sr 62%"}, {"frequency_cm-1": 82, "symmetry": "Bg", "relative_intensity": null, "raman_active": true, "kinetic_energy": "Sr 63%, Zn 18%"}, {"frequency_cm-1": 85, "symmetry": "Ag", "relative_intensity": null, "raman_active": true, "kinetic_energy": "Sr 57%, Cu 20%, Zn 15%"}, {"frequency_cm-1": 86, "symmetry": "Au (∥ b)", "relative_intensity": 0, "raman_active": false, "kinetic_energy": "Sr 74%"}, {"frequency_cm-1": 91, "symmetry": "Ag", "relative_intensity": null, "raman_active": true, "kinetic_energy": "Sr 59%, Zn 23%"}, {"frequency_cm-1": 92, "symmetry": "Au (∥ b)", "relative_intensity": 2, "raman_active": false, "kinetic_energy": "Sr 91%"}, {"frequency_cm-1": 96, "symmetry": "Bg", "relative_intensity": null, "raman_active": true, "kinetic_energy": "Sr 78%"}, {"frequency_cm-1": 97, "symmetry": "Bu (⊥ b)", "relative_intensity": 0, "raman_active": false, "kinetic_energy": "Sr 52%, Zn 23%"}, {"frequency_cm-1": 103, "symmetry": "Bg", "relative_intensity": null, "raman_active": true, "kinetic_energy": "Sr 77%"}, {"frequency_cm-1": 103, "symmetry": "Au (∥ b)", "relative_intensity": 0, "raman_active": false, "kinetic_energy": "Sr 80%"}, {"frequency_cm-1": 106, "symmetry": "Ag", "relative_intensity": null, "raman_active": true, "kinetic_energy": "Sr 55%, Zn 30%"}, {"frequency_cm-1": 114, "symmetry": "Bu (⊥ b)", "relative_intensity": 3, "raman_active": false, "kinetic_energy": "Sr 53%, Zn 36%"}, {"frequency_cm-1": 120, "symmetry": "Ag", "relative_intensity": null, "raman_active": true, "kinetic_energy": "Sr 83%"}, {"frequency_cm-1": 123, "symmetry": "Bu (⊥ b)", "relative_intensity": 0, "raman_active": false, "kinetic_energy": "Sr 50%, Zn 23%"}, {"frequency_cm-1": 129, "symmetry": "Bg", "relative_intensity": null, "raman_active": true, "kinetic_energy": "Sr 36%, Zn 31%, Cu 25%"}, {"frequency_cm-1": 130, "symmetry": "Au (∥ b)", "relative_intensity": 0, "raman_active": false, "kinetic_energy": "Cu 41%, Sr 26%, Zn 26%"}, {"frequency_cm-1": 130, "symmetry": "Ag", "relative_intensity": null, "raman_active": true, "kinetic_energy": "Cu 39%, Sr 36%, Zn 16%"}, {"frequency_cm-1": 131, "symmetry": "Bu (⊥ b)", "relative_intensity": 14, "raman_active": false, "kinetic_energy": "Cu 44%, Sr 40%"}, {"frequency_cm-1": 135, "symmetry": "Bg", "relative_intensity": null, "raman_active": true, "kinetic_energy": "Sr 36%, Cu 30%, Zn 27%"}, {"frequency_cm-1": 137, "symmetry": "Au (∥ b)", "relative_intensity": 4, "raman_active": false, "kinetic_energy": "Zn 38%, Sr 30%, Cu 23%"}, {"frequency_cm-1": 141, "symmetry": "Ag", "relative_intensity": null, "raman_active": true, "kinetic_energy": "Zn 48%, Sr 38%"}, {"frequency_cm-1": 146, "symmetry": "Ag", "relative_intensity": null, "raman_active": true, "kinetic_energy": "Cu 39%, Sr 33%, O 19%"}, {"frequency_cm-1": 148, "symmetry": "Bu (⊥ b)", "relative_intensity": 3, "raman_active": false, "kinetic_energy": "Sr 63%, Zn 22%"}, {"frequency_cm-1": 149, "symmetry": "Au (∥ b)", "relative_intensity": 8, "raman_active": false, "kinetic_energy": "Zn 51%, Sr 34%"}, {"frequency_cm-1": 150, "symmetry": "Ag", "relative_intensity": null, "raman_active": true, "kinetic_energy": "Sr 51%, Zn 23%"}, {"frequency_cm-1": 151, "symmetry": "Bg", "relative_intensity": null, "raman_active": true, "kinetic_energy": "Zn 50%, Sr 35%"}, {"frequency_cm-1": 156, "symmetry": "Bu (⊥ b)", "relative_intensity": 7, "raman_active": false, "kinetic_energy": "Sr 70%"}, {"frequency_cm-1": 159, "symmetry": "Ag", "relative_intensity": null, "raman_active": true, "kinetic_energy": "Sr 35%, Zn 34%, Cu 18%"}, {"frequency_cm-1": 165, "symmetry": "Bu (⊥ b)", "relative_intensity": 3, "raman_active": false, "kinetic_energy": "Sr 55%, Zn 25%, O 15%"}, {"frequency_cm-1": 173, "symmetry": "Ag", "relative_intensity": null, "raman_active": true, "kinetic_energy": "Sr 84%"}, {"frequency_cm-1": 178, "symmetry": "Bu (⊥ b)", "relative_intensity": 9, "raman_active": false, "kinetic_energy": "Sr 61%, Cu 20%"}, {"frequency_cm-1": 182, "symmetry": "Ag", "relative_intensity": null, "raman_active": true, "kinetic_energy": "Sr 65%, Zn 25%"}, {"frequency_cm-1": 184, "symmetry": "Bu (⊥ b)", "relative_intensity": 13, "raman_active": false, "kinetic_energy": "Sr 62%, Zn 22%"}, {"frequency_cm-1": 196, "symmetry": "Bu (⊥ b)", "relative_intensity": 0, "raman_active": false, "kinetic_energy": "Sr 73%"}, {"frequency_cm-1": 205, "symmetry": "Bu (⊥ b)", "relative_intensity": 3, "raman_active": false, "kinetic_energy": "Sr 55%, Zn 34%"}, {"frequency_cm-1": 210, "symmetry": "Ag", "relative_intensity": null, "raman_active": true, "kinetic_energy": "Sr 66%, Zn 23%"}, {"frequency_cm-1": 223, "symmetry": "Bu (⊥ b)", "relative_intensity": 4, "raman_active": false, "kinetic_energy": "Sr 39%, Zn 33%, O 26%"}, {"frequency_cm-1": 229, "symmetry": "Bu (⊥ b)", "relative_intensity": 1, "raman_active": false, "kinetic_energy": "O 71%"}, {"frequency_cm-1": 229, "symmetry": "Au (∥ b)", "relative_intensity": 7, "raman_active": false, "kinetic_energy": "O 89%"}, {"frequency_cm-1": 232, "symmetry": "Ag", "relative_intensity": null, "raman_active": true, "kinetic_energy": "Sr 40%, Zn 39%, O 21%"}, {"frequency_cm-1": 234, "symmetry": "Bu (⊥ b)", "relative_intensity": 17, "raman_active": false, "kinetic_energy": "O 68%, Sr 16%, Zn 16%"}, {"frequency_cm-1": 237, "symmetry": "Bg", "relative_intensity": null, "raman_active": true, "kinetic_energy": "O 95%"}, {"frequency_cm-1": 249, "symmetry": "Ag", "relative_intensity": null, "raman_active": true, "kinetic_energy": "O 75%"}, {"frequency_cm-1": 250, "symmetry": "Bg", "relative_intensity": null, "raman_active": true, "kinetic_energy": "O 90%"}, {"frequency_cm-1": 251, "symmetry": "Au (∥ b)", "relative_intensity": 9, "raman_active": false, "kinetic_energy": "O 93%"}, {"frequency_cm-1": 253, "symmetry": "Ag", "relative_intensity": null, "raman_active": true, "kinetic_energy": "O 86%"}, {"frequency_cm-1": 260, "symmetry": "Au (∥ b)", "relative_intensity": 100, "raman_active": false, "kinetic_energy": "O 90%"}, {"frequency_cm-1": 265, "symmetry": "Ag", "relative_intensity": null, "raman_active": true, "kinetic_energy": "O 83%"}, {"frequency_cm-1": 268, "symmetry": "Bu (⊥ b)", "relative_intensity": 82, "raman_active": false, "kinetic_energy": "O 77%"}, {"frequency_cm-1": 269, "symmetry": "Bg", "relative_intensity": null, "raman_active": true, "kinetic_energy": "O 95%"}, {"frequency_cm-1": 275, "symmetry": "Bg", "relative_intensity": null, "raman_active": true, "kinetic_energy": "O 95%"}, {"frequency_cm-1": 277, "symmetry": "Bu (⊥ b)", "relative_intensity": 18, "raman_active": false, "kinetic_energy": "O 87%"}, {"frequency_cm-1": 279, "symmetry": "Au (∥ b)", "relative_intensity": 0, "raman_active": false, "kinetic_energy": "O 95%"}, {"frequency_cm-1": 291, "symmetry": "Au (∥ b)", "relative_intensity": 11, "raman_active": false, "kinetic_energy": "O 90%"}, {"frequency_cm-1": 297, "symmetry": "Bg", "relative_intensity": null, "raman_active": true, "kinetic_energy": "O 92%"}, {"frequency_cm-1": 301, "symmetry": "Ag", "relative_intensity": null, "raman_active": true, "kinetic_energy": "O 87%"}, {"frequency_cm-1": 311, "symmetry": "Bu (⊥ b)", "relative_intensity": 92, "raman_active": false, "kinetic_energy": "O 81%"}, {"frequency_cm-1": 328, "symmetry": "Ag", "relative_intensity": null, "raman_active": true, "kinetic_energy": "O 87%"}, {"frequency_cm-1": 333, "symmetry": "Bu (⊥ b)", "relative_intensity": 23, "raman_active": false, "kinetic_energy": "O 91%"}, {"frequency_cm-1": 344, "symmetry": "Ag", "relative_intensity": null, "raman_active": true, "kinetic_energy": "O 92%"}, {"frequency_cm-1": 352, "symmetry": "Bu (⊥ b)", "relative_intensity": 11, "raman_active": false, "kinetic_energy": "O 91%"}, {"frequency_cm-1": 388, "symmetry": "Ag", "relative_intensity": null, "raman_active": true, "kinetic_energy": "O 87%"}, {"frequency_cm-1": 391, "symmetry": "Bu (⊥ b)", "relative_intensity": 11, "raman_active": false, "kinetic_energy": "O 91%"}, {"frequency_cm-1": 411, "symmetry": "Bu (⊥ b)", "relative_intensity": 8, "raman_active": false, "kinetic_energy": "O 91%"}, {"frequency_cm-1": 413, "symmetry": "Ag", "relative_intensity": null, "raman_active": true, "kinetic_energy": "O 94%"}, {"frequency_cm-1": 426, "symmetry": "Ag", "relative_intensity": null, "raman_active": true, "kinetic_energy": "O 95%"}, {"frequency_cm-1": 448, "symmetry": "Bg", "relative_intensity": null, "raman_active": true, "kinetic_energy": "O 87%"}, {"frequency_cm-1": 449, "symmetry": "Au (∥ b)", "relative_intensity": 28, "raman_active": false, "kinetic_energy": "O 87%"}, {"frequency_cm-1": 453, "symmetry": "Ag", "relative_intensity": null, "raman_active": true, "kinetic_energy": "O 91%"}, {"frequency_cm-1": 464, "symmetry": "Bu (⊥ b)", "relative_intensity": 3, "raman_active": false, "kinetic_energy": "O 93%"}, {"frequency_cm-1": 499, "symmetry": "Ag", "relative_intensity": null, "raman_active": true, "kinetic_energy": "O 97%"}, {"frequency_cm-1": 511, "symmetry": "Bu (⊥ b)", "relative_intensity": 15, "raman_active": false, "kinetic_energy": "O 95%"}, {"frequency_cm-1": 538, "symmetry": "Au (∥ b)", "relative_intensity": 29, "raman_active": false, "kinetic_energy": "O 86%"}, {"frequency_cm-1": 540, "symmetry": "Bg", "relative_intensity": null, "raman_active": true, "kinetic_energy": "O 86%"}, {"frequency_cm-1": 587, "symmetry": "Bu (⊥ b)", "relative_intensity": 21, "raman_active": false, "kinetic_energy": "O 90%", "motion": "stretches Cu–O"}, {"frequency_cm-1": 588, "symmetry": "Ag", "relative_intensity": null, "raman_active": true, "kinetic_energy": "O 98%", "motion": "stretches Cu–O"}, {"frequency_cm-1": 622, "symmetry": "Bu (⊥ b)", "relative_intensity": 26, "raman_active": false, "kinetic_energy": "O 92%"}, {"frequency_cm-1": 627, "symmetry": "Ag", "relative_intensity": null, "raman_active": true, "kinetic_energy": "O 92%"}, {"frequency_cm-1": 653, "symmetry": "Bu (⊥ b)", "relative_intensity": 20, "raman_active": false, "kinetic_energy": "O 82%, Cu 16%", "motion": "stretches Cu–O"}, {"frequency_cm-1": 659, "symmetry": "Ag", "relative_intensity": null, "raman_active": true, "kinetic_energy": "O 77%, Cu 22%", "motion": "stretches Cu–O"}]}, "structure": {"cell": {"a": 22.109, "b": 3.614, "c": 11.298, "beta": 98.62}, "sites": [["Sr", "2a", 0, 0, 0], ["Sr", "4i", 0.0096, 0, 0.3087], ["Sr", "4i", 0.1866, 0, 0.3977], ["Sr", "4i", 0.1862, 0, 0.7251], ["Sr", "4i", 0.1934, 0, 0.0703], ["Cu", "4i", 0.3933, 0, 0.1238], ["Zn", "4i", 0.3899, 0, 0.7972], ["Zn", "4i", 0.3975, 0, 0.4616], ["O", "4i", 0.0811, 0, 0.5906], ["O", "4i", 0.0936, 0, 0.1437], ["O", "4i", 0.2974, 0, 0.7689], ["O", "4i", 0.3033, 0, 0.4297], ["O", "4i", 0.3095, 0, 0.0986], ["O", "4i", 0.4114, 0, 0.6355], ["O", "4i", 0.4748, 0, 0.1497]], "relaxed_in": "r²SCAN", "starting_structure": "a measured one from the Crystallography Open Database"}, "ground_state": {"method": "r²SCAN", "program": "dft", "energy_above_hull_meV_per_atom": 2, "magnetic_order": "none"}, "notes_on_the_results": {"notes": ["The second strongest line, at 311 cm⁻¹, is 92% as strong as the strongest, so a small error could make them change places.", "The Born charges, as means over directions and each element's atoms, are 2.47 for Sr, 0.26 for Cu, 1.96 for Zn and −2.19 for O. A line's dipole needn't follow from the mean Born charges, since their principal values run from −0.37 to 1.51 for Cu, from 1.50 to 2.35 for Zn and from −2.73 to −1.57 for O."]}, "run_times": {"this_property": ["r²SCAN DFPT Γ-point phonons, permittivity and Born charges with their ground state (29 atoms, 40 k-points, further k-points of its own for the field's response): 3.1 min on 16 vCPUs (AMD EPYC)."]}}